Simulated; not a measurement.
{"formula": "RbSF5", "space_group": "Pnma", "property": "effective masses", "method": {"name": "r²SCAN without spin–orbit coupling or phonons, as the bare bands' conductivity masses, averaged over each edge's carriers at 300 K", "program": "The DFT code and BoltzTraP2 26.3.1", "known_error": "We have no test on bands as narrow as its holes', whose masses depend strongly on the functional, and whose real carriers often hop as small polarons, while in our tests the electrons' masses of 12 semiconductors were 8% off HSE06's."}, "notes": ["A carrier's mass is the harmonic mean over directions.", "The distance to the next band is the least at one k-point, among the states within 0.1 eV of the edge.", "A density-of-states mass gives the effective density of states at 300 K, and can lie under the conductivity mass where a band isn't parabolic.", "The remaining notes are on the crystal's structure and ground state.", "The gap of a halide in r²SCAN is typically 25 to 35% too narrow, by our tests."], "structure": {"cell": {"a": 9.845, "b": 6.105, "c": 7.652}, "sites": [["Rb", "4c", 0.1581, 0.25, 0.1515], ["S", "4c", 0.0951, 0.25, 0.651], ["F", "4c", 0.2508, 0.25, 0.7138], ["F", "8d", 0.0746, 0.0447, 0.8123], ["F", "8d", 0.1469, 0.0508, 0.5029]], "relaxed_in": "r²SCAN", "starting_structure": "a measured one from the Crystallography Open Database"}, "values": {"electron_mass_mₑ": 1.5, "electron_masses_by_direction_mₑ": {"along a": 1.1, "along b": 1.6, "along c": 2.2}, "electron_density_of_states_mass_mₑ": 1.5, "effective_density_of_conduction_states_at_300_K_per_cm3": 4.7e+19, "conduction_bottom_at": "Γ", "distance_to_the_next_conduction_band_eV": 0.39, "hole_mass_mₑ": 13, "hole_masses_by_direction_mₑ": {"along c": 9.2, "along b": 13, "along a": 22}, "hole_density_of_states_mass_mₑ": 11, "effective_density_of_valence_states_at_300_K_per_cm3": 9.6e+20, "valence_top_at": "Γ", "distance_to_the_next_valence_band_eV": 0.0}, "ground_state": {"method": "r²SCAN", "program": "dft", "energy_above_hull_meV_per_atom": 0, "magnetic_order": "none"}, "run_times": {"this_property": ["r²SCAN single point with band energies, 5 runs (28 atoms, 24 k-points): from 13 s (bands at 30 k-points) to 33 s (bands at 320 k-points) on 16 vCPUs (AMD EPYC), summing to 2.3 min.", "BoltzTraP2, band interpolation and Boltzmann transport (28 atoms, 6 bands, 413 irreducible k-points): 4 s on 4 vCPUs (Intel Xeon).", "Together these used 37 vCPU-minutes."]}}